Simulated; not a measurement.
{"material": "amorphous SiO₂/largely crystalline HfO₂ with an oxide layer of 50% La and 50% Sc", "family": "dipole layers between amorphous silica and largely crystalline hafnia", "design": {"dopant": "La", "codopant": "Sc", "share": 50}, "added_cations_1e14_per_cm2": {"La": 3.63, "Sc": 3.63}, "method": "Learned potentials made this structure. NEP89 quenched the two films, and PET-MAD relaxed them, and then, with every mass set to 25 u, melted the middle of the stack at 5000 K, held it at 3200 K for 4.5 ps, cooled it to 1400 K in 9 ps and then to 100 K, and relaxed it. r²SCAN at 500 eV (PAW, Γ point, dipole correction) then relaxed it for up to 12 steps, towards 0.12 eV/Å. Atoms tagged 0 stayed where the potentials put them, and those tagged 2 moved as one body. The undoped stacks' and crystalline oxides' values were calculated beforehand in the DFT code, with the same PAW files. A threshold shift is the vacuum step of a blank, which is the same stack with a layer of HfO₂, less this stack's.", "check_against_measurements": "This method missed its check: for six elements, differences between mean shifts were 0.32 V off, where 0.25 was allowed and predicting no change gives 0.44. That supports a large change's direction, and not its size. The other quantities are unchecked. Measured with Sc alone, in other stacks: −0.05 V for a whole film of its oxide, with fixed charge taken out (Adachi et al., ECS Transactions 11(4), 157, 2007).", "limits": "There is no silicon channel, gate metal or fixed charge, and the layer was put at the interface by hand. The potentials have no explicit long-range electrostatics. PET-MAD's energies favour large dipoles more than r²SCAN's do, so it probably exaggerates differences between layers. The slab's free faces can set its gap. The melt's height is fixed by an assumed volume for each oxide, which the added thickness mostly repeats.", "note": "This is one small glass. Its step scatters from glass to glass by 0.6 to 1.2 V, depending on the layer, so only the mean of many is a prediction. A state's shares are as the DFT code divides it among the atoms, and another division would give other shares.", "zero_of_the_shifts": "The blank only adds HfO₂ to HfO₂, which should shift nothing, yet its vacuum step lies 0.26 ± 0.05 V from that of the stack with no layer, for an unknown cause. So the zero of these shifts is unsure by about that much, and those from the blank were mostly more negative than the measured ones.", "threshold_shift_of_all_cells_V": {"mean": -0.437, "standard_error": 0.065, "cells": 128, "mean_from_the_stack_with_no_layer": -0.172}, "r2SCAN": {"vacuum_step_hafnia_less_silica_eV": -0.776, "slab_gap_eV": 3.631, "highest_filled_state_shares": {"O": 0.95, "Si": 0.01, "Hf": 0.03, "Sc": 0.01, "La": 0.01}, "lowest_empty_state_shares": {"O": 0.53, "Si": 0.44, "Hf": 0.0, "Sc": 0.02, "La": 0.0}, "threshold_shift_V": -0.812, "largest_force_left_eV_per_angstrom": 0.617, "dopants": {"La": {"effective_coordination_number": 6.45, "oxygen_bond_angstrom": 2.513, "share_of_its_oxygens_on_Si": 0.4, "share_of_its_oxygens_on_Hf": 0.8}, "Sc": {"effective_coordination_number": 4.82, "oxygen_bond_angstrom": 2.05, "share_of_its_oxygens_on_Si": 0.58, "share_of_its_oxygens_on_Hf": 0.58}}, "Si_O_Si_bridges": 38, "oxygens_on_one_Si": 19, "O_O_bonds": 0}, "structure_from_the_learned_potentials": {"cell_angstrom": [10.5, 10.5, 29.0], "elements": "O Si O O Si O O O O O O O Si Si O O Si Si O O Si O O O O O O Si Si O Si Si O Si Si Si O Si O O O Si Si O O O O O Si Si O O Si Si O O O O O O Si O O O O Si O O O O Si O O O O Hf O O Hf O O O O O O O Hf O O O O O O Hf O O O O Hf O O O Hf Hf O O Hf Hf O O O O O O O O Hf O Hf O Hf Hf O Hf O Hf O Hf O Hf Hf O Hf O O Hf O Hf Hf O O Hf O Hf O O Sc O O O O O La O O La Sc Sc La La O O O Sc", "tags": "11101010001001110000010010011111101100010101111100010010000101001011001012222211221111222121212211221211112221111112122212222121211121212221121111111111111111111111", "positions_angstrom": [[4.532, 5.794, 9.939], [1.634, 7.504, 11.635], [0.679, 3.928, 12.239], [10.174, 3.996, 5.23], [9.76, 8.77, 16.136], [6.128, 1.006, 5.708], [2.588, 0.947, 16.797], [4.032, 7.667, 8.332], [0.287, 7.834, 7.546], [8.171, 8.088, 7.896], [7.056, 9.254, 10.476], [9.475, 1.37, 5.622], [5.433, 10.312, 6.603], [3.673, 4.458, 9.623], [9.583, 8.675, 9.922], [0.727, 0.117, 15.105], [9.619, 8.668, 8.296], [2.504, 10.096, 6.864], [2.319, 4.42, 5.609], [2.261, 8.677, 6.062], [0.765, 8.012, 6.002], [6.936, 6.721, 9.967], [1.303, 0.606, 6.491], [10.314, 9.224, 5.391], [8.329, 7.619, 12.176], [5.412, 8.695, 6.285], [7.575, 3.194, 5.532], [2.132, 5.068, 16.792], [5.645, 9.175, 11.268], [4.443, 3.421, 10.718], [5.72, 6.307, 10.911], [10.396, 2.685, 12.963], [10.177, 4.193, 9.836], [4.936, 7.294, 7.028], [5.039, 3.861, 12.248], [0.766, 4.771, 10.89], [6.409, 2.52, 7.835], [6.594, 1.3, 8.896], [6.242, 6.45, 7.475], [2.185, 4.564, 10.157], [8.523, 5.543, 8.454], [8.511, 8.857, 11.19], [10.264, 0.127, 6.275], [6.96, 1.533, 10.35], [0.567, 6.32, 11.265], [5.75, 10.163, 12.534], [6.054, 5.139, 11.974], [5.373, 7.632, 11.794], [9.132, 2.937, 5.939], [0.816, 5.0, 5.863], [6.099, 10.469, 8.086], [2.281, 7.897, 10.198], [6.217, 2.586, 6.209], [9.75, 4.507, 8.328], [2.809, 6.962, 12.588], [9.269, 3.171, 7.543], [0.504, 5.069, 7.461], [4.152, 6.164, 6.151], [0.719, 6.55, 5.298], [4.425, 9.51, 10.249], [3.755, 4.588, 6.382], [2.372, 5.872, 15.42], [2.544, 9.824, 8.456], [3.454, 4.271, 7.945], [8.827, 10.226, 12.048], [7.463, 6.754, 8.467], [5.58, 6.447, 15.038], [0.19, 2.972, 14.541], [3.888, 0.28, 6.462], [4.923, 3.544, 5.883], [3.323, 8.719, 9.347], [9.679, 10.195, 7.738], [9.235, 7.179, 19.888], [2.721, 2.362, 21.75], [10.496, 2.353, 21.944], [4.126, 7.603, 22.24], [2.754, 0.605, 23.701], [8.005, 0.605, 23.701], [2.547, 5.796, 19.679], [8.46, 4.206, 19.898], [10.489, 5.85, 21.949], [7.999, 4.104, 23.715], [1.374, 4.287, 20.112], [6.358, 5.484, 18.274], [3.368, 2.485, 18.684], [4.172, 4.522, 20.132], [9.372, 4.1, 22.24], [2.749, 4.102, 23.71], [0.315, 0.598, 23.759], [4.537, 0.115, 19.991], [2.713, 5.848, 21.752], [3.465, 5.455, 17.762], [7.963, 5.848, 21.754], [7.601, 6.091, 19.756], [7.972, 2.364, 21.754], [10.496, 9.348, 21.941], [1.932, 3.519, 16.485], [0.95, 8.761, 12.301], [1.463, 2.353, 23.332], [8.002, 7.601, 23.705], [6.609, 8.97, 15.489], [5.561, 7.608, 23.77], [4.351, 0.847, 17.924], [6.754, 3.071, 15.202], [6.063, 2.346, 18.8], [3.551, 9.32, 17.768], [4.125, 4.104, 22.239], [6.714, 2.356, 23.337], [5.242, 9.353, 21.948], [7.821, 4.577, 14.865], [1.664, 0.354, 19.782], [1.454, 7.629, 19.515], [6.608, 7.88, 19.569], [10.259, 2.262, 18.839], [9.162, 10.158, 16.792], [0.311, 7.601, 23.764], [4.978, 3.973, 18.311], [5.565, 0.604, 23.762], [9.377, 7.599, 22.237], [5.558, 4.104, 23.768], [6.531, 9.784, 20.014], [4.131, 0.606, 22.236], [2.75, 7.601, 23.707], [6.709, 5.853, 23.34], [5.246, 2.357, 21.947], [8.134, 2.385, 19.107], [5.239, 5.856, 21.953], [2.703, 9.172, 19.649], [2.72, 9.352, 21.751], [3.778, 6.404, 14.191], [2.341, 9.718, 15.878], [0.778, 8.566, 16.794], [1.462, 9.348, 23.332], [3.265, 0.274, 14.282], [7.972, 9.351, 21.752], [1.633, 2.363, 19.729], [0.308, 4.1, 23.766], [9.382, 0.6, 22.234], [6.712, 9.353, 23.334], [5.187, 3.576, 16.311], [9.542, 8.647, 14.559], [1.458, 5.848, 23.336], [5.272, 0.836, 16.069], [7.26, 0.164, 16.361], [8.121, 0.552, 19.914], [6.23, 10.044, 18.047], [7.435, 1.247, 12.445], [8.959, 7.5, 16.83], [8.86, 2.542, 12.552], [0.988, 5.629, 17.792], [3.886, 4.39, 13.28], [5.865, 2.737, 13.097], [5.424, 7.603, 17.155], [7.424, 1.137, 14.549], [3.907, 7.547, 20.169], [2.621, 2.447, 14.442], [10.436, 7.21, 18.262], [5.034, 9.976, 14.423], [7.833, 6.826, 14.276], [10.477, 1.867, 16.533], [0.829, 1.387, 12.681], [7.974, 2.196, 16.972], [3.802, 8.379, 15.141], [0.021, 10.096, 13.248]]}, "structure_after_r2SCAN": {"cell_angstrom": [10.5, 10.5, 29.0], "elements": "O Si O O Si O O O O O O O Si Si O O Si Si O O Si O O O O O O Si Si O Si Si O Si Si Si O Si O O O Si Si O O O O O Si Si O O Si Si O O O O O O Si O O O O Si O O O O Si O O O O Hf O O Hf O O O O O O O Hf O O O O O O Hf O O O O Hf O O O Hf Hf O O Hf Hf O O O O O O O O Hf O Hf O Hf Hf O Hf O Hf O Hf O Hf Hf O Hf O O Hf O Hf Hf O O Hf O Hf O O Sc O O O O O La O O La Sc Sc La La O O O Sc", "tags": "11101010001001110000010010011111101100010101111100010010000101001011001012222211221111222121212211221211112221111112122212222121211121212221121111111111111111111111", "positions_angstrom": [[4.45, 5.767, 9.956], [1.766, 7.321, 11.651], [0.721, 3.863, 12.173], [10.174, 3.996, 5.23], [9.554, 8.546, 15.934], [6.128, 1.006, 5.708], [2.602, 0.659, 16.505], [4.032, 7.667, 8.332], [0.287, 7.834, 7.546], [8.171, 8.088, 7.896], [7.109, 9.187, 10.421], [9.475, 1.37, 5.622], [5.433, 10.312, 6.603], [3.704, 4.379, 9.594], [9.629, 8.59, 9.917], [0.553, -0.028, 15.039], [9.619, 8.668, 8.296], [2.504, 10.096, 6.864], [2.319, 4.42, 5.609], [2.261, 8.677, 6.062], [0.765, 8.012, 6.002], [6.87, 6.647, 9.943], [1.303, 0.606, 6.491], [10.314, 9.224, 5.391], [8.284, 7.456, 12.095], [5.412, 8.695, 6.285], [7.575, 3.194, 5.532], [1.779, 4.61, 16.688], [5.692, 9.165, 11.19], [4.574, 3.319, 10.57], [5.652, 6.274, 10.907], [10.542, 2.548, 12.825], [10.177, 4.136, 9.81], [4.936, 7.294, 7.028], [5.077, 3.68, 12.138], [0.819, 4.668, 10.82], [6.409, 2.52, 7.835], [6.594, 1.3, 8.896], [6.242, 6.45, 7.475], [2.22, 4.331, 10.124], [8.523, 5.543, 8.454], [8.527, 8.719, 11.163], [10.264, 0.127, 6.275], [7.027, 1.486, 10.336], [0.68, 6.239, 11.105], [5.767, 10.115, 12.484], [5.957, 5.097, 11.988], [5.351, 7.647, 11.742], [9.132, 2.937, 5.939], [0.816, 5.0, 5.863], [6.099, 10.469, 8.086], [2.35, 8.006, 10.304], [6.217, 2.586, 6.209], [9.75, 4.507, 8.328], [2.961, 6.547, 12.412], [9.269, 3.171, 7.543], [0.504, 5.069, 7.461], [4.152, 6.164, 6.151], [0.719, 6.55, 5.298], [4.501, 9.56, 10.166], [3.755, 4.588, 6.382], [2.13, 4.983, 15.146], [2.544, 9.824, 8.456], [3.454, 4.271, 7.945], [8.902, 10.072, 12.001], [7.463, 6.754, 8.467], [5.382, 6.007, 14.944], [0.348, 2.849, 14.396], [3.888, 0.28, 6.462], [4.923, 3.544, 5.883], [3.356, 8.746, 9.345], [9.679, 10.195, 7.738], [8.921, 6.888, 19.655], [2.378, 2.045, 21.486], [10.152, 2.037, 21.681], [3.782, 7.287, 21.977], [2.41, 0.288, 23.438], [7.662, 0.289, 23.438], [2.25, 5.539, 19.439], [8.232, 3.895, 19.691], [10.146, 5.534, 21.686], [7.656, 3.788, 23.452], [1.129, 3.948, 19.744], [6.075, 5.144, 18.033], [3.258, 2.101, 18.49], [3.876, 4.235, 19.888], [9.029, 3.784, 21.977], [2.406, 3.786, 23.447], [-0.029, 0.282, 23.496], [4.288, -0.245, 19.697], [2.369, 5.531, 21.489], [3.157, 5.098, 17.536], [7.619, 5.532, 21.491], [7.334, 5.738, 19.503], [7.628, 2.047, 21.491], [10.152, 9.032, 21.678], [1.425, 3.028, 16.883], [1.128, 8.409, 12.607], [1.119, 2.036, 23.069], [7.658, 7.285, 23.442], [6.397, 8.57, 15.177], [5.217, 7.292, 23.506], [4.262, 0.55, 17.666], [6.539, 2.79, 15.116], [5.805, 2.027, 18.66], [3.333, 9.0, 17.521], [3.782, 3.788, 21.976], [6.37, 2.04, 23.074], [4.898, 9.036, 21.685], [7.707, 4.254, 14.96], [1.402, 0.094, 19.412], [1.163, 7.379, 19.301], [6.333, 7.552, 19.297], [9.884, 1.919, 18.48], [8.906, 9.873, 16.644], [-0.033, 7.285, 23.501], [4.688, 3.623, 18.144], [5.222, 0.288, 23.499], [9.034, 7.283, 21.974], [5.215, 3.788, 23.505], [6.277, 9.445, 19.768], [3.788, 0.29, 21.973], [2.406, 7.285, 23.444], [6.366, 5.537, 23.077], [4.903, 2.041, 21.684], [7.86, 2.038, 18.96], [4.895, 5.54, 21.69], [2.433, 8.923, 19.381], [2.376, 9.035, 21.488], [3.593, 5.874, 14.14], [2.145, 9.386, 15.727], [0.548, 8.316, 16.608], [1.118, 9.032, 23.069], [3.007, -0.239, 14.054], [7.628, 9.035, 21.489], [1.341, 2.1, 19.137], [-0.036, 3.784, 23.503], [9.039, 0.284, 21.971], [6.368, 9.037, 23.071], [4.788, 3.078, 16.128], [9.367, 8.5, 14.359], [1.114, 5.532, 23.073], [5.111, 0.408, 15.634], [7.031, -0.234, 16.015], [7.893, 0.2, 19.742], [6.055, 9.763, 17.776], [7.544, 1.147, 12.39], [8.736, 7.232, 16.539], [9.004, 2.399, 12.435], [0.685, 5.467, 17.508], [3.86, 3.981, 13.168], [5.994, 2.601, 12.941], [5.143, 7.254, 17.012], [7.586, 1.034, 14.466], [3.616, 7.232, 19.888], [2.634, 2.057, 14.6], [10.148, 7.005, 18.065], [4.737, 9.412, 14.138], [7.722, 6.537, 14.182], [9.85, 1.719, 16.134], [0.934, 1.223, 12.551], [7.557, 1.892, 16.848], [3.483, 7.848, 15.063], [0.105, 9.932, 13.146]]}, "run_times": ["melt and quench of 2 cells with the learned potential PET-MAD, 64 runs (164 atoms): 2,180 to 5,998 s each on 4 vCPUs (AMD EPYC, Intel Xeon).", "r²SCAN relaxation, 128 runs (164 atoms): 141 to 934 s each on 16 vCPUs (AMD EPYC, Intel Xeon).", "HSE06 single point, 4 runs (164 atoms): 595 to 769 s each on 16 vCPUs (AMD EPYC, Intel Xeon)."]}